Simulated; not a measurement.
{"formula": "C26H38N2", "space_group": "P-1", "property": "relaxed structure and formation energy", "method": {"name": "r²SCAN+rVV10", "program": "dft", "known_error": "On molecular and organic crystals with hydrogen in our tests, none with a Hubbard U, it put 14 formation energies 0.1 eV per atom below their measured enthalpies, and made volumes 5% too small, on average. Its competing phases and elements may have used any of our builds. Put on one zero, their energies agreed within 0.13 meV per atom in nine of ten, but about one magnetic run in fifty ended in another state."}, "notes": ["The hull is built from a list of measured and predicted phases of these elements, in the same method. Most of those were relaxed by a learned potential and then loosely by DFT, which in a few left the potential's cell as it was.", "The formation energy leaves out zero-point energy, which matters with so much hydrogen.", "The cohesive energy is relative to free atoms, and not to free molecules.", "An organic compound can lie far above the hull and still keep, since its bonds change only over high barriers.", "The groups are judged by their atoms' distances, and leave out bonds to metals.", "A label such as C1 counts that element's sites, in the structure's order.", "The formation energy is relative to graphite, H₂ molecules and N₂ molecules.", "Our list of phases has no other structure of this formula, so none was compared.", "In a crystal of molecules, the gap in r²SCAN+rVV10 was typically 35 to 45% narrower than by G₀W₀ in our tests."], "values": {"formation_energy_eV_per_atom": -0.096, "energy_above_hull_meV_per_atom": 104, "cohesive_energy_eV_per_atom": 4.62, "band_gap_eV": 3.99, "gap_is_direct": false, "least_direct_gap_eV": 4.04, "density_g_per_cm3": 1.17, "volume_Å3_per_atom": 8.11, "magnetic_order": "none", "covalent_groups_of_non_metals_per_formula_unit": {"C26H38N2": 1}, "dimensions_of_bonding": 0, "is_polar": false, "nearest_neighbours_Å": {"C–H": 1.08, "C–C": 1.39, "C–N": 1.46}, "neighbours": {"C1, C2 and C8": "3 H at 1.09 Å and 1 C at 1.53 to 1.54 Å", "C3": "4 C (3 at 1.53 and 1 at 1.54 Å)", "C4, C6, C10 and C13": "1 H at 1.08 to 1.09 Å and 2 C at 1.39 to 1.40 Å (C–C–C 121°)", "C5 and C12": "3 C at 1.39 to 1.53 Å", "C7, C9 and C11": "2 H at 1.09 to 1.11 Å (107 to 108° apart), 1 N at 1.46 Å and 1 C at 1.50 to 1.52 Å (N–C–C 110 to 113°)", "H1, H2, H3, H4, H5, H6, H7, H8, H9, H10, H11, H12, H13, H14, H15, H16, H17, H18 and H19": "1 C at 1.08 to 1.11 Å", "N": "3 C at 1.46 Å"}, "lowest_mixture_of_other_formulas": [{"formula": "CH4", "space_group": "I-43m", "share_of_atoms": 0.606, "formation_energy_eV_per_atom": -0.258, "structure_is_from": "the Materials Project"}, {"formula": "C", "share_of_atoms": 0.273}, {"formula": "NH3", "space_group": "P2_13", "share_of_atoms": 0.121, "formation_energy_eV_per_atom": -0.365, "structure_is_from": "the Materials Project"}], "energy_above_that_mixture_meV_per_atom": 104}, "structure": {"cell": {"a": 6.066, "b": 9.256, "c": 10.55, "alpha": 113.83, "beta": 93.34, "gamma": 96.09}, "sites": [["C", "2i", 0.0154, 0.1247, 0.2237], ["C", "2i", 0.0442, 0.5942, 0.7184], ["C", "2i", 0.1288, 0.2906, 0.245], ["C", "2i", 0.1555, 0.3454, 0.026], ["C", "2i", 0.235, 0.2793, 0.1143], ["C", "2i", 0.2636, 0.3386, 0.9112], ["C", "2i", 0.294, 0.898, 0.4565], ["C", "2i", 0.31, 0.3516, 0.3696], ["C", "2i", 0.323, 0.0622, 0.5758], ["C", "2i", 0.422, 0.2006, 0.0797], ["C", "2i", 0.421, 0.737, 0.239], ["C", "2i", 0.4538, 0.265, 0.8803], ["C", "2i", 0.4706, 0.8061, 0.0346], ["H", "2i", 0.0316, 0.5271, 0.3026], ["H", "2i", 0.0088, 0.4049, 0.047], ["H", "2i", 0.07, 0.8649, 0.6852], ["H", "2i", 0.1079, 0.9277, 0.8683], ["H", "2i", 0.1135, 0.5909, 0.6241], ["H", "2i", 0.1375, 0.0427, 0.2126], ["H", "2i", 0.124, 0.8685, 0.4039], ["H", "2i", 0.183, 0.6306, 0.8003], ["H", "2i", 0.202, 0.3944, 0.8459], ["H", "2i", 0.2094, 0.0638, 0.6527], ["H", "2i", 0.2344, 0.362, 0.464], ["H", "2i", 0.2424, 0.7037, 0.203], ["H", "2i", 0.2806, 0.1497, 0.5347], ["H", "2i", 0.3192, 0.8082, 0.4985], ["H", "2i", 0.3226, 0.8645, 0.0568], ["H", "2i", 0.395, 0.4692, 0.387], ["H", "2i", 0.4348, 0.2712, 0.355], ["H", "2i", 0.4878, 0.1457, 0.1444], ["H", "2i", 0.4718, 0.6457, 0.2731], ["N", "2i", 0.4495, 0.8941, 0.3555]], "relaxed_in": "r²SCAN+rVV10", "before_relaxation": {"source": "a measured one from the Crystallography Open Database", "space_group": "P-1", "cell": {"a": 6.162, "b": 9.616, "c": 10.656, "alpha": 114.28, "beta": 92.42, "gamma": 96.5}, "sites": [["C", "2i", 0.0127, 0.1296, 0.2151], ["C", "2i", 0.0413, 0.598, 0.7197], ["C", "2i", 0.1272, 0.2892, 0.2401], ["C", "2i", 0.162, 0.3486, 0.0274], ["C", "2i", 0.2337, 0.2809, 0.1109], ["C", "2i", 0.2673, 0.3416, 0.9124], ["C", "2i", 0.3023, 0.8967, 0.4609], ["C", "2i", 0.3046, 0.346, 0.3633], ["C", "2i", 0.3234, 0.0571, 0.5753], ["C", "2i", 0.4127, 0.2011, 0.0709], ["C", "2i", 0.4313, 0.7375, 0.2451], ["C", "2i", 0.447, 0.2662, 0.8758], ["C", "2i", 0.4834, 0.8054, 0.0434], ["H", "2i", 0.0309, 0.5053, 0.2976], ["H", "2i", 0.0377, 0.4012, 0.0492], ["H", "2i", 0.0596, 0.8644, 0.703], ["H", "2i", 0.0972, 0.9077, 0.865], ["H", "2i", 0.1036, 0.5955, 0.6359], ["H", "2i", 0.1212, 0.0584, 0.1973], ["H", "2i", 0.1497, 0.8646, 0.4165], ["H", "2i", 0.1587, 0.6317, 0.7953], ["H", "2i", 0.2138, 0.3899, 0.8579], ["H", "2i", 0.2205, 0.0582, 0.6444], ["H", "2i", 0.2356, 0.3547, 0.4469], ["H", "2i", 0.274, 0.6994, 0.2131], ["H", "2i", 0.2838, 0.1295, 0.5366], ["H", "2i", 0.3356, 0.8235, 0.5001], ["H", "2i", 0.3615, 0.8602, 0.0672], ["H", "2i", 0.3814, 0.447, 0.3774], ["H", "2i", 0.4099, 0.2723, 0.3441], ["H", "2i", 0.4643, 0.15, 0.1235], ["H", "2i", 0.4886, 0.6672, 0.2808], ["N", "2i", 0.453, 0.8926, 0.3576]]}}, "measured": ["Measured at 113 K: a = 6.162 Å, b = 9.616 Å, c = 10.656 Å, α = 114.28°, β = 92.42° and γ = 96.50° (Luo and Weng, Acta Crystallographica E, 2011; COD 2232293). The relaxed volume is 5.9% smaller. In the measured cell, the relaxed fractional coordinates put every atom but H within 0.13 Å of its measured place, and every H within 0.29 Å. A measured place of H is often rough, above all where it was found with X-rays, which hardly see H and put it too near the atom that it is bonded to."], "notes_on_the_results": {"notes": ["DFT reaches this structure both by itself and after a learned potential has taken the relaxation's first steps. No distortion of lower symmetry was looked for, except any that an order of spins or orbitals brings, so the crystal may be unstable against one.", "Its volume ends 6% smaller than in the measured structure from which it began. The calculation leaves out thermal and zero-point expansion.", "The strongest bonds, judged by their lengths, form separate C₂₆H₃₈N₂ groups, and the shortest contact between those is H–H at 2.11 Å. Between atoms other than H it is C–C at 3.50 Å.", "No moments survive from a start with parallel spins.", "The band gap is indirect, from the zone-boundary point k = (0, 0.5, −0.5) to a point near k = (0.43, −0.36, 0.39). The least direct gap lies at a point near k = (0.43, −0.36, 0.39). Here k is in the reciprocal axes of the conventional cell."]}, "run_times": {"relaxation_and_ground_state": ["The learned potential PET-MAD, first guess at the structure, which DFT may not use (66 atoms): 39 s on 4 vCPUs (AMD EPYC).", "r²SCAN+rVV10 single point, 2 runs (66 atoms, spin-polarised): 18 s (16 k-points) and 34 s (24 k-points) on 16 vCPUs (Intel Xeon).", "r²SCAN+rVV10 relaxation, 5 runs (66 atoms): from 10 s (12 k-points, 6 steps) to 41 s (16 k-points, 13 steps) on 16 vCPUs (Intel Xeon), summing to 2.0 min.", "r²SCAN+rVV10 single point with band energies, 3 runs (66 atoms, 24 k-points): from 13 s (bands at 15 k-points) to 34 s (bands at 86 k-points) on 16 vCPUs (Intel Xeon), summing to 77 s.", "Together these used 69 vCPU-minutes."]}}